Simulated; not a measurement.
{"formula": "TaCo3B2", "space_group": "Imma", "property": "plasma frequency and Fermi velocity", "method": {"name": "r²SCAN", "program": "The DFT code and BoltzTraP2 26.3.1", "known_error": "In our tests on 28 metals, its plasma frequencies missed the measured ones by 13% in the median and were mostly too high, most of all in the magnets Fe and FeSn, at 1.7 and 2.6 times the measured."}, "notes": ["BoltzTraP2 interpolated the bands from 2717 irreducible k-points. The sums over the Fermi surface are at 300 K, without spin–orbit coupling. The plasma frequency is Drude's, unscreened. All electrons are taken to have one mean free path λ, which isn't calculated. Correlations that make electrons heavier are left out.", "These are the figures of the magnetic order that is given, and can change much with that order.", "The remaining notes are on the crystal's structure and ground state.", "r²SCAN puts the magnetic metals Cr, Fe and Co too low in energy beside many of their compounds, so one that has been made can seem unstable, most of all where that element is among its competing phases.", "r²SCAN can give a metal moments that are too large, or that the real one lacks, and can choose the wrong order."], "values": {"plasma_frequency_eV": 2.91, "rms_fermi_velocity_1e5_m_per_s": 2.53, "resistivity_times_mean_free_path_1e-16_ohm_m2": 16.2, "lowest_plasma_frequency_eV": 1.8, "highest_plasma_frequency_eV": 4.1, "resistivity_times_mean_free_path_along_best_axis_1e-16_ohm_m2": 8.83, "resistivity_times_mean_free_path_along_worst_axis_1e-16_ohm_m2": 35.3}, "structure": {"cell": {"a": 5.959, "b": 8.168, "c": 4.747}, "sites": [["Ta", "4e", 0, 0.25, 0.7365], ["Co", "4c", 0.25, 0.25, 0.25], ["Co", "8f", 0.2087, 0, 0], ["B", "8h", 0, 0.0632, 0.3193]], "relaxed_in": "r²SCAN", "starting_structure": "a calculated one, made by putting other elements into a structure from the Materials Project or the Crystallography Open Database and relaxing it with the learned potential PET-OMat"}, "ground_state": {"method": "r²SCAN", "program": "dft", "energy_above_hull_meV_per_atom": 39, "magnetic_order": "antiferromagnetic"}, "notes_on_the_results": {"notes": ["The plasma frequency is 4.10 eV along a, 2.31 along c and 1.80 along b, with a root mean square of 2.91. On their own k-mesh, these sums have 0.49 states per eV and atom at the Fermi level.", "The resistivity times λ is 8.83 × 10⁻¹⁶ Ω m² along a, 23.0 along c and 35.3 along b, with a harmonic mean of 16.2."]}, "run_times": {"this_property": ["r²SCAN single point with band energies, 21 runs (24 atoms, 378 k-points, spin-polarised): from 43 s (bands at 72 k-points) to 98 s (bands at 320 k-points) on 16 vCPUs (AMD EPYC), summing to 26 min.", "BoltzTraP2, band interpolation and Boltzmann transport, 5 runs (24 atoms, 26 bands): from 7 s (72 irreducible k-points) to 84 s (2,717 irreducible k-points) on 4 vCPUs (AMD EPYC), summing to 2.1 min.", "Together these used 7.2 vCPU-hours."]}}